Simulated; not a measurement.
{"formula": "NH4La(C2O4)(SO4)·H2O", "space_group": "P2_1/c", "property": "Bader charges", "method": {"name": "r²SCAN+rVV10, with Bader's analysis of the density", "program": "our DFT code", "known_error": "In our tests on over 100 crystals, our DFT code's and VASP's mean charges of an element differed by 0.01 e in the median, and by about 0.3 e at most, in perchlorates, where our DFT code's match a calculation with all the electrons."}, "notes": ["Sites are numbered by element in the order of the structure's list, and are given only where an element's atoms differ by 0.05 e or more.", "A Bader charge is not an oxidation state: in a salt it's usually smaller, and in an alloy it also counts how the atoms share the space.", "Our own script averages the atoms' charges, and gives any maximum of the density on a bond between two like atoms of a non-metal or metalloid to those atoms.", "The remaining notes are on the crystal's structure and ground state.", "The gap in r²SCAN+rVV10 is typically 20 to 30% too narrow, by our tests."], "caution": "The crystal's structure or ground state is in some doubt; see the notes after the results.", "structure": {"cell": {"a": 6.765, "b": 8.737, "c": 14.892, "beta": 112.23}, "sites": [["N", "4e", 0.0263, 0.1438, 0.2944], ["H", "4e", 0.0756, 0.6098, 0.2728], ["H", "4e", 0.0289, 0.0394, 0.9115], ["H", "4e", 0.0659, 0.6706, 0.1658], ["H", "4e", 0.1282, 0.0555, 0.3267], ["H", "4e", 0.1121, 0.236, 0.2862], ["H", "4e", 0.2592, 0.0348, 0.9107], ["La", "4e", 0.329, 0.2415, 0.5816], ["C", "4e", 0.3641, 0.5375, 0.7281], ["C", "4e", 0.4202, 0.045, 0.7846], ["S", "4e", 0.2581, 0.6677, 0.0246], ["O", "4e", 0.0581, 0.7422, 0.96], ["O", "4e", 0.167, 0.0912, 0.9367], ["O", "4e", 0.2208, 0.0404, 0.1659], ["O", "4e", 0.251, 0.5037, -0.0042], ["O", "4e", 0.2826, 0.1373, 0.7334], ["O", "4e", 0.2818, 0.6792, 0.1267], ["O", "4e", 0.348, 0.6048, 0.7992], ["O", "4e", 0.3976, 0.5459, 0.3459], ["O", "4e", 0.4408, 0.7443, 1.0118]], "relaxed_in": "r²SCAN+rVV10", "starting_structure": "a calculated one from the Materials Project"}, "values": {"mean_charges_e": {"N": -1.16, "H": 0.55, "La": 2.34, "C": 1.76, "S": 4.09, "O": -1.34}, "charges_of_unlike_sites_e": {"H1": 0.48, "H2": 0.64, "H3": 0.53, "H4": 0.5, "H5": 0.51, "H6": 0.64, "O1": -1.43, "O2": -1.27, "O3": -1.28, "O4": -1.43, "O5": -1.28, "O6": -1.43, "O7": -1.27, "O8": -1.28, "O9": -1.43}, "mean_basin_volumes_Å3": {"N": 14.7, "H": 2.4, "La": 17.9, "C": 4.5, "S": 3.5, "O": 16.0}}, "ground_state": {"method": "r²SCAN+rVV10", "program": "our DFT code", "energy_above_hull_meV_per_atom": 24, "magnetic_order": "none"}, "notes_on_the_results": {"notes": ["The remaining notes are on the crystal's structure and ground state.", "Started from a learned potential's guess instead, DFT relaxes the crystal into another form, with space group P2_1/c and 9.94 Å³ per atom, which is 5 meV per atom lower, and which the energy above the hull doesn't count."]}, "run_times": {"this_property": ["Our DFT code, r²SCAN+rVV10 single point with Bader charges (80 atoms, 48 k-points): 57 s on 16 vCPUs (AMD EPYC)."]}}